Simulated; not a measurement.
{"formula": "ZrSnF6", "space_group": "Fm-3m", "property": "Bader charges", "method": {"name": "r²SCAN, with Bader's analysis of the density", "program": "our DFT code", "known_error": "In our tests on over 100 crystals, our DFT code's and VASP's mean charges of an element differed by 0.01 e in the median, and by about 0.3 e at most, in perchlorates, where our DFT code's match a calculation with all the electrons."}, "notes": ["A Bader charge is not an oxidation state: in a salt it's usually smaller, and in an alloy it also counts how the atoms share the space.", "Our own script averages the atoms' charges, and gives any maximum of the density on a bond between two like atoms of a non-metal or metalloid to those atoms.", "The values leave out spin–orbit coupling.", "The remaining notes are on the crystal's structure and ground state.", "The gap of a halide in r²SCAN is typically 25 to 35% too narrow, by our tests."], "caution": "The crystal's structure or ground state is in some doubt; see the notes after the results.", "structure": {"cell": {"a": 8.829}, "sites": [["Zr", "4a", 0, 0, 0], ["Sn", "4b", 0.5, 0.5, 0.5], ["F", "24e", 0.2285, 0, 0]], "relaxed_in": "r²SCAN", "starting_structure": "a calculated one from the Open Quantum Materials Database"}, "values": {"mean_charges_e": {"Zr": 2.89, "Sn": 1.75, "F": -0.77}, "mean_basin_volumes_Å3": {"Zr": 9.9, "Sn": 20.7, "F": 17.8}}, "ground_state": {"method": "r²SCAN", "program": "our DFT code", "energy_above_hull_meV_per_atom": 82, "magnetic_order": "none"}, "notes_on_the_results": {"notes": ["The basins leave out 20% of the cell, where the density is under 0.001 electrons per bohr³.", "The remaining notes are on the crystal's structure and ground state.", "The crystal lies 82 meV per atom above another structure of this formula, a measured one (COD 1567866) in space group P2/c."]}, "run_times": {"this_property": ["Our DFT code, r²SCAN single point with Bader charges (8 atoms, 6×6×6 k-mesh): 8 s on 4 vCPUs (AMD EPYC)."]}}